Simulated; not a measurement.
{"formula": "Ag2InGaTe4", "space_group": "I-4", "property": "Seebeck coefficient against doping and temperature", "of": {"carriers": "electrons"}, "method": {"name": "Boltzmann equation at a constant relaxation time, on r²SCAN's bands with spin–orbit coupling and without rVV10", "program": "The DFT code and BoltzTraP2 26.3.1", "known_error": "In our tests on 18 doped crystals with gaps under 1 eV in r²SCAN, it missed 76 measured coefficients by 24 μV/K in the median, and nine in ten by under 100."}, "notes": ["BoltzTraP2 interpolated the bands from 193 k-points that symmetry leaves distinct, and misses further points near the edges by about 2 meV.", "The undoped values hang on the gap, and the coefficient above all on the assumption that electrons and holes have the same relaxation time. At 300 and 600 K they hold only for a perfect crystal, since a real one's defects can outnumber so few carriers. At 300 K the coefficient can be tens of μV/K off, since the sums count no state over 18 kT from the Fermi level.", "Each mass is that of one parabolic band with as many electrons and the same conductivity or Seebeck coefficient. Those are of the electrons alone, and count the undoped crystal's own among them.", "The values without an axis are for grains of all orientations side by side.", "While one sign of carrier conducts, the coefficient depends on how the relaxation time changes with energy, and not on its length. The second set of values has scattering in proportion to the density of states, which in doped crystals missed measurements by more, nearly always falling short, and sometimes had the wrong sign.", "Doping only moves the Fermi level in the static crystal's bands, which is crude at 10²¹ per cm³. Phonon drag and polarons are left out, and whether the crystal can be so doped or so heated isn't calculated.", "The remaining notes are on the crystal's structure and ground state.", "r²SCAN+rVV10 puts Cu's and Ag's filled d levels too high, so such a compound's gap is typically 0.6 to 1.1 eV too narrow, and can close.", "With spin–orbit coupling a gap in r²SCAN+rVV10 is usually too narrow, so it needn't be nearer the real one than the gap without."], "caution": "Some of these results are doubtful; see the notes after them.", "values": {"net_doping_per_cm3": [1e+18, 1e+19, 1e+20, 1e+21], "seebeck_coefficient_microvolt_per_K": {"300 K": [-168, -55, null, null], "600 K": [-259, -108, -64, null], "900 K": [-274, -163, -105, null]}, "seebeck_coefficient_with_scattering_by_density_of_states_microvolt_per_K": {"300 K": [-112, -15, null, null], "600 K": [-189, -42, 35, null], "900 K": [-227, -76, 27, null]}, "seebeck_coefficient_by_axis_microvolt_per_K": {"a": {"300 K": [-168, -55, null, null], "600 K": [-260, -109, -67, null], "900 K": [-276, -165, -111, null]}, "c": {"300 K": [-167, -54, null, null], "600 K": [-258, -107, -57, null], "900 K": [-271, -159, -92, null]}}, "conductivity_over_relaxation_time_1e18_per_ohm_m_s": {"300 K": [0.33, 2.4, null, null], "600 K": [0.28, 2.2, 11, null], "900 K": [0.29, 1.9, 9.7, null]}, "conductivity_over_relaxation_time_by_axis_1e18_per_ohm_m_s": {"a": {"300 K": [0.33, 2.4, null, null], "600 K": [0.28, 2.2, 11, null], "900 K": [0.29, 1.9, 9.8, null]}, "c": {"300 K": [0.35, 2.5, null, null], "600 K": [0.29, 2.3, 10, null], "900 K": [0.3, 2.0, 9.4, null]}}, "undoped_seebeck_coefficient_microvolt_per_K": {"300 K": -633, "600 K": -319, "900 K": -206}, "undoped_seebeck_coefficient_with_scattering_by_density_of_states_microvolt_per_K": {"300 K": -879, "600 K": -440, "900 K": -289}, "undoped_seebeck_coefficient_by_axis_microvolt_per_K": {"a": {"300 K": -672, "600 K": -323, "900 K": -208}, "c": {"300 K": -566, "600 K": -312, "900 K": -201}}, "undoped_conductivity_over_relaxation_time_1e18_per_ohm_m_s": {"300 K": 3.1e-05, "600 K": 0.015, "900 K": 0.15}, "undoped_conductivity_over_relaxation_time_by_axis_1e18_per_ohm_m_s": {"a": {"300 K": 2.9e-05, "600 K": 0.015, "900 K": 0.15}, "c": {"300 K": 3.4e-05, "600 K": 0.016, "900 K": 0.16}}, "undoped_carriers_of_each_sign_per_cm3": {"300 K": 73000000000000.0, "600 K": 4.4e+16, "900 K": 5.4e+17}, "fermi_level_above_the_conduction_band_bottom_eV": {"300 K": [0.04, 0.19, null, null], "600 K": [-0.01, 0.17, 0.49, null], "900 K": [-0.08, 0.13, 0.44, null]}, "conductivity_mass_in_electron_masses": {"300 K": [0.084, 0.12, null, null], "600 K": [0.1, 0.13, 0.26, null], "900 K": [0.12, 0.15, 0.29, null]}, "seebeck_mass_in_electron_masses": {"300 K": [0.072, 0.086, null, null], "600 K": [0.079, 0.092, 0.24, null], "900 K": [0.093, 0.11, 0.27, null]}, "highest_power_factor_over_relaxation_time_1e10_W_per_m_K2_s": {"300 K": 0.97, "600 K": 4.4, "900 K": 14}, "doping_at_that_power_factor_per_cm3": {"300 K": 2e+18, "600 K": 1e+20, "900 K": 1e+20}, "seebeck_coefficient_at_that_power_factor_microvolt_per_K": {"300 K": -133, "600 K": -64, "900 K": -108}, "with_a_coefficient_of_at_least_100_microvolt_per_K": {"highest_power_factor_over_relaxation_time_1e10_W_per_m_K2_s": {"600 K": 2.7}, "doping_at_that_power_factor_per_cm3": {"600 K": 6e+18}, "seebeck_coefficient_at_that_power_factor_microvolt_per_K": {"600 K": -132}}, "gap_of_these_bands_eV": 0.52}, "structure": {"cell": {"a": 6.398, "c": 12.418}, "sites": [["Ag", "2a", 0, 0, 0], ["Ag", "2c", 0, 0.5, 0.25], ["In", "2b", 0, 0, 0.5], ["Ga", "2d", 0, 0.5, 0.75], ["Te", "8g", 0.2373, 0.2573, 0.8697]], "relaxed_in": "r²SCAN+rVV10", "starting_structure": "a calculated one from the Materials Project"}, "ground_state": {"method": "r²SCAN+rVV10", "program": "dft", "energy_above_hull_meV_per_atom": 2, "magnetic_order": "none"}, "notes_on_the_results": {"notes": ["The undoped crystal's own electrons and holes change the coefficient by 10 μV/K or more up to 10¹⁸ per cm³ at 900 K, and the second set's often at heavier doping and lower temperature too. Those values hang on the gap, and on giving electrons and holes the same relaxation time. r²SCAN usually makes a gap too narrow. HSE06 gives these bands a gap of 0.93 eV.", "The bands have a gap of 0.52 eV, against a gap of 0.71 eV without spin–orbit coupling.", "Within 0.3 eV of their bottom, the conduction bands have minima at Γ (one valley).", "A null Seebeck coefficient at one doping is where the Fermi level would lie over 0.5 eV beyond the gap, which wasn't calculated.", "The highest power factor is sought among the dopings of 10¹⁷ to 10²¹ per cm³ that give the coefficient the carriers' own sign, and leave the Fermi level within 0.5 eV of the gap. At 600 and 900 K it is still rising at one of those limits. At 600 K its coefficient is under 100 μV/K in size, so the carriers' own conduction of heat would leave a poor thermoelectric."]}, "run_times": {"this_property": ["r²SCAN single point, 2 runs (8 atoms): 10 s (36 k-points) and 18 s (144 k-points) on 4 vCPUs (AMD EPYC).", "r²SCAN single point with band energies, 2 runs (8 atoms, 5×5×5 k-mesh): 13 s (bands at 3 k-points) and 27 s (bands at 80 k-points) on 4 vCPUs (AMD EPYC).", "r²SCAN+SOC single point with band energies, 4 runs (8 atoms, 75 k-points): from 21 s (bands at 26 k-points) to 48 s (bands at 80 k-points) on 16 vCPUs (AMD EPYC), summing to 2.2 min.", "BoltzTraP2, band interpolation and Boltzmann transport (8 atoms, 12 bands, 193 irreducible k-points): 11 s on 4 vCPUs (AMD EPYC).", "BoltzTraP2, band interpolation and search for valleys (8 atoms, 12 bands, 193 irreducible k-points): 9 s on 4 vCPUs (AMD EPYC).", "Together these used 42 vCPU-minutes."]}}